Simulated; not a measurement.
{"formula": "GaN", "space_group": "P6_3mc", "property": "the optical frequencies, with the atoms that move in each", "method": {"name": "lattice dynamics at Γ, starting from the crystal as relaxed in BLYP", "program": "our DFT code", "run_in": "BLYP", "as_run": ["Our DFT code calculated the vibrations at Γ by perturbation theory in BLYP, for the relaxed crystal."], "in_general": "The harmonic frequencies at the zone centre of the primitive cell are calculated in the ground state's own method and magnetic order, for a metal or an insulator. They leave out the longitudinal shift, anharmonicity and the rest of the zone, so they can't show that a crystal is stable. Against 15 or more crystals' measurements, r²SCAN's and HSE06's highest frequency was typically 2 or 3% off, more if soft. Our DFT code gives the force constants, or VASP the forces on displaced atoms, from which our own scripts take them. The scripts impose the crystal's symmetry and the acoustic sum rule, and find the modes."}, "notes": ["Our DFT code calculated the vibrations at Γ by perturbation theory in BLYP, for the relaxed crystal."], "values": {"lowest_optical_vibration_at_Γ_in_cm⁻¹": 139, "highest_vibration_at_Γ_without_the_longitudinal_shift_in_cm⁻¹": 637}, "structure": {"cell": {"a": 3.251, "c": 5.303}, "sites": [["Ga", "2b", "1/3", "2/3", 0], ["N", "2b", "1/3", "2/3", 0.3765]], "relaxed_in": "BLYP", "starting_structure": "a calculated one from the Materials Project"}, "notes_on_the_results": {"notes": ["Optical vibrations at Γ in cm⁻¹, each with the element that has the largest share of its kinetic energy: 139 (×2, 89% Ga), 315 (100% Ga), 483 (83% N), 505 (×2, 83% N), 510 (×2, 89% N), 637 (100% N). In a polar crystal these are the transverse frequencies.", "Each element's frequency in cm⁻¹, if one of its atoms moved in every primitive cell, all in step, with the other atoms held, as a root mean square over sites and directions: Ga 229 and N 499. That leaves out the forces between an atom and its own copies, the nearest 3.3 Å away, so an atom that moved alone could be far faster. The root mean square of all the frequencies at Γ, with the three acoustic ones as zero, is 388 cm⁻¹."]}, "run_times": {"this_calculation": ["Our DFT code, BLYP DFPT Γ-point phonons with their ground state (4 atoms, 320 k-points): 8 s on 4 vCPUs (Intel Xeon)."]}}